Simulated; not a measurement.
{"formula": "Ag5SbS4", "space_group": "Immm", "property": "refractive index and optical absorption", "method": {"name": "r²SCAN by independent particles, moved to HSE06's gap, without excitons, local fields, phonons or spin–orbit coupling", "program": "dft", "known_error": "In our tests on 54 crystals with direct gaps over 1.2 eV, it missed the refractive index measured below the gap by 3% on average, while Abbe numbers were about a quarter too high, and absorption near the edge was often only half the measured."}, "notes": ["If p, d or f levels of Sb form a band edge, spin–orbit coupling mixes them, which can brighten a weak or forbidden transition, though not one that parity forbids, and can shrink the spread between polarisations.", "The onsets share the error of HSE06's gap. In our tests on 80 compounds of Cu or Ag, HSE06 missed the measured gap by 0.35 eV on average, and was usually too narrow.", "Coordinates of k are in the reciprocal axes of the conventional cell.", "The remaining notes are on the crystal's structure and ground state.", "r²SCAN puts Cu's and Ag's filled d levels too high, so such a compound's gap is typically 0.6 to 1.1 eV too narrow, and can close."], "caution": "The crystal's structure or ground state is in some doubt; see the notes after the results.", "values": {"refractive_index_at_long_wavelengths": 3.48, "electronic_permittivity": 12.1, "refractive_index_at_589_nm": 3.89, "refractive_index_at_589_nm_by_polarisation": {"along a": 4.06, "along b": 3.82, "along c": 3.85}, "birefringence_at_long_wavelengths": 0.232, "birefringence_at_589_nm": 0.238, "abbe_number": null, "onset_of_direct_absorption_at_1_per_μm_eV": 1.38, "onset_above_band_gap_eV": 0.93, "onset_of_direct_absorption_at_10_per_μm_eV": 1.53, "direct_absorption_at_589_nm_per_μm": 30, "efficiency_of_an_ideal_solar_cell_0.5_μm_thick_by_direct_absorption_percent": 5.6}, "structure": {"cell": {"a": 3.969, "b": 7.39, "c": 14.326}, "sites": [["Ag", "2a", 0, 0, 0], ["Ag", "8l", 0, 0.2689, 0.3212], ["Sb", "2d", 0.5, 0, 0.5], ["S", "4h", 0, 0.2619, 0.5], ["S", "4j", 0.5, 0, 0.3085]], "relaxed_in": "r²SCAN", "starting_structure": "a calculated one from the Alexandria database"}, "ground_state": {"method": "r²SCAN", "program": "dft", "energy_above_hull_meV_per_atom": 107, "magnetic_order": "none"}, "notes_on_the_results": {"notes": ["Every transition is moved up by 0.45 eV, which makes the least direct gap 1.33 eV, as in HSE06. The band gap in HSE06 is 0.44 eV, and without phonons nothing is absorbed between the two.", "The transition across r²SCAN's least direct gap, at a point near k = (0, 0, 0.39), is weak: its Kane energy 2|p|²/m is 0.85 eV, as a mean over polarisations (2.6 along a, 0.00 along b and 0.00 along c). The first transition at that point whose mean Kane energy is 1 eV or more lies 0.69 eV higher.", "Some polarisation reaches 1 per μm at 1.34 eV, and at 1.44 eV all of them do, a spread of 0.10 eV. By axis, it is first reached at 1.34 eV along a, 1.39 eV along b and 1.44 eV along c.", "Up to 8 eV, the mean ε₂, smoothed by 0.1 eV, has peaks of 13 at 2.6 eV, 11 at 3.5 eV and 7.3 at 5.9 eV.", "Light of 589 nm lies above the direct gap, so the index there is the real part of a complex one, which we haven't tested and which can change fast with the wavelength. The mean index doesn't rise from 656 nm to 486, where it is 4.15 and 3.82, so it has no Abbe number.", "Sunlight (AM1.5G) offers 66.8 mA/cm² above the band gap of 0.44 eV, of which a film 500 nm thick on a mirror, with no reflection at its front, absorbs 33.9 by direct transitions. With only the radiative loss of a perfect absorber with that gap, a film's efficiency would be 5.6%. With so indirect a gap a real film also absorbs with a phonon's help, as silicon does, and could be far more efficient.", "The remaining notes are on the crystal's structure and ground state.", "Another structure of this formula, a measured one (COD 9013429) in space group Cmc2_1, lies 98 meV per atom below the crystal."]}, "run_times": {"this_property": ["HSE06 single point with band energies (10 atoms, 80 k-points, bands at 6 k-points): 33 s on 16 vCPUs (Intel Xeon).", "HSE06 single point (10 atoms, 80 k-points): 21 s on 16 vCPUs (Intel Xeon).", "r²SCAN single point with independent-particle optics (10 atoms, 160 k-points, 80-point k-mesh for the optics, 108 bands, k·p interpolation between the k-points): 92 s on 4 vCPUs (Intel Xeon).", "r²SCAN single point with independent-particle optics (10 atoms, 160 k-points, 1 k-point for the optics, 15 empty bands): 30 s on 4 vCPUs (Intel Xeon).", "Together these used 23 vCPU-minutes."]}}